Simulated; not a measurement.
{"formula": "Ba2YGaTe5", "space_group": "Cmc2_1", "property": "relaxed structure and ground state", "method": {"name": "PBEsol", "program": "dft", "in_general": "The crystal is relaxed with density functional theory in a plane-wave PAW code, using PBEsol, a GGA functional, with spin. DFT starts from a learned potential's guess (PET-MAD or PET-OMat) where that lies near the starting structure, and from the starting structure too where the guess goes far. A few collinear magnetic orders are tried wherever a moment survives, and the relaxation keeps the starting symmetry unless such an order lowers it. All this is at 0 K, for perfectly ordered crystals, without zero-point energy, spin–orbit coupling, a Hubbard U or long-range dispersion forces.", "caveats": ["Spin–orbit coupling, which is left out, may narrow or close this gap. In our tests on 257 tellurides, pooled over methods from PBE and r²SCAN to hybrids and G₀W₀, it took 0.2 eV off the gap in the median, and up to 0.6."]}, "values": {"volume_Å3_per_atom": 34.15, "density_g_per_cm3": 5.79, "formation_energy_eV_per_atom": -1.306, "band_gap_eV": 0.34, "least_direct_gap_eV": 0.34, "magnetic_order": "none"}, "structure": {"cell": {"a": 4.434, "b": 19.992, "c": 13.871}, "sites": [["Ba", "4a", 0, 0.1205, 0], ["Ba", "4a", 0, 0.1271, 0.3645], ["Y", "4a", 0, 0.206, 0.6647], ["Ga", "4a", 0, 0.4398, 0.2556], ["Te", "4a", 0, 0.0463, 0.6441], ["Te", "4a", 0, 0.295, 0.018], ["Te", "4a", 0, 0.3119, 0.32], ["Te", "4a", 0, 0.354, 0.6809], ["Te", "4a", 0, 0.4984, 0.9196]], "relaxed_in": "PBEsol", "starting_structure": "a measured one from the Crystallography Open Database", "before_relaxation": {"space_group": "Cmc2_1", "cell": {"a": 4.441, "b": 20.035, "c": 14.053}, "sites": [["Ba", "4a", 0, 0.1209, 0], ["Ba", "4a", 0, 0.1275, 0.3618], ["Y", "4a", 0, 0.2049, 0.6622], ["Ga", "4a", 0, 0.4413, 0.2583], ["Te", "4a", 0, 0.0449, 0.6501], ["Te", "4a", 0, 0.296, 0.0171], ["Te", "4a", 0, 0.3128, 0.3164], ["Te", "4a", 0, 0.3527, 0.6797], ["Te", "4a", 0, 0.4982, 0.919]]}}, "measured": ["Measured at 153 K: a = 4.441 Å, b = 20.035 Å and c = 14.053 Å (Yin et al., Inorganic Chemistry, 2012; COD 4330899). The relaxed volume is 1.7% smaller. In the measured cell, the relaxed fractional coordinates put every atom within 0.10 Å of its measured place."], "notes_on_the_results": {"notes": ["Relaxed Ba₂YGaTe₅: space group Cmc2_1, 18 atoms in the primitive cell, 34.15 Å³ per atom, 5.79 g/cm³", "Neighbours: Ba1 has 8 Te at 3.39 to 3.89 Å. Ba2 has 8 Te (7 at 3.40 to 3.75 and 1 at 4.20 Å) [1 more Te at 4.62 Å]. Y has 6 Te at 2.97 to 3.21 Å [YTe₆ octahedron, angles 86 to 95°]. Ga has 4 Te (1 at 2.59, 1 at 2.71 and 2 at 2.72 Å) [GaTe₄ tetrahedron, angles 99 to 117°]. Te1 has 2 Ga at 2.72 Å (109° apart), 1 Y at 3.21 Å and 2 Ba at 3.89 and 4.20 Å. Te2 has 2 Y at 3.01 Å (95° apart) and 3 Ba (2 at 3.45 and 1 at 3.50 Å). Te3 has 1 Ga at 2.71 Å, 2 Y at 3.11 Å and 3 Ba (2 at 3.60 and 1 at 3.75 Å). Te4 has 1 Y at 2.97 Å and 4 Ba (2 at 3.39 and 2 at 3.40 Å). Te5 has 1 Ga at 2.59 Å and 4 Ba (2 at 3.43 and 2 at 3.48 Å). The shortest Y–Ga distance is 3.87 Å.", "Formation energy: −1.306 eV per atom, from bcc Ba (space group Im-3m), hcp Y (space group P6_3/mmc), α-Ga (space group Cmce) and trigonal Te (space group P3_121).", "Magnetism: no moments survive from a start with parallel spins.", "Band gap (PBEsol): 0.34 eV, direct, at Γ. Spin–orbit coupling, which is left out, may narrow or close this gap. In our tests on 257 tellurides, pooled over methods from PBE and r²SCAN to hybrids and G₀W₀, it took 0.2 eV off the gap in the median, and up to 0.6."]}, "run_times": {"this_calculation": ["PBEsol single point, 5 runs (18 atoms): from 30 s (20 k-points, light settings) to 99 s (81 k-points) on 4 vCPUs (Intel Xeon), summing to 5.9 min.", "PBEsol relaxation (18 atoms, 40 k-points, 8 steps): 42 s on 16 vCPUs (Intel Xeon).", "PBEsol single point with band energies (18 atoms, 81 k-points, bands at 66 k-points): 29 s on 16 vCPUs (AMD EPYC).", "PBEsol single point with band energies (18 atoms, 81 k-points, bands at 16 k-points): 91 s on 4 vCPUs (Intel Xeon).", "Together these used 49 vCPU-minutes."]}}